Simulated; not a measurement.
{"formula": "CoAs3", "space_group": "Im-3", "property": "a calculation that gave no result", "of": "the gap in a hybrid whose share of exact exchange follows the crystal's screening", "method": {"name": "a dielectric-dependent hybrid, starting from the crystal as relaxed in r²SCAN", "program": "dft", "in_general": "DD-r²SCANH is r²SCAN with a share 1/ε∞ of exact exchange at every range. Elements beyond Ni bring spin–orbit coupling, except beside some lanthanides. Zero-point motion, narrowing wide gaps by up to 1 eV, is omitted. Allowing for both, over 39 solids (Riemelmoser et al., 2026, Nat. Commun. 17, 8323) its mean error was 0.1 eV for gaps under 4.5 eV and 0.4 above. HSE06 rivals it only below 2 eV. The DFT code gives the permittivity and the levels, and our own scripts find the band edges among them."}, "notes": ["Its times may leave out other runs that it had begun."], "structure": {"cell": {"a": 8.201}, "sites": [["Co", "8c", 0.25, 0.25, 0.25], ["As", "24g", 0, 0.1507, 0.3418]], "relaxed_in": "r²SCAN", "starting_structure": "a measured one from the Crystallography Open Database"}, "notes_on_the_results": {"notes": ["The permittivity in r²SCAN didn't converge, so there is no share of exact exchange to take from it. Its last run gave 22.2 on average, which can't be trusted."]}, "run_times": {"this_calculation": ["r²SCAN DFPT permittivity and Born charges with their ground state (16 atoms, 6×6×6 k-mesh, 10×10×10 k-mesh for the field's response in a reduced basis): 3.8 min on 16 vCPUs (AMD EPYC).", "r²SCAN DFPT permittivity and Born charges with their ground state (16 atoms, 500 k-points, 720-point k-mesh for the field's response in a reduced basis): 7.3 min on 32 vCPUs (AMD EPYC).", "Together these used 4.9 vCPU-hours."]}}